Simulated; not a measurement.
{"material": "amorphous SiO₂/largely crystalline HfO₂ with an oxide layer of 50% Al and 50% Ho, at 10.9×10¹⁴ cations/cm²", "family": "thinner and thicker dipole layers between amorphous silica and largely crystalline hafnia", "design": {"dopant": "Al", "codopant": "Ho", "share": 50, "cations": 12}, "added_cations_1e14_per_cm2": {"Al": 5.44, "Ho": 5.44}, "method": "Learned potentials made this structure. NEP89 quenched the two films, and PET-MAD relaxed them, and then, with every mass set to 25 u, melted the middle of the stack at 5000 K, held it at 3200 K for 4.5 ps, cooled it to 1400 K in 9 ps and then to 100 K, and relaxed it. r²SCAN in our DFT code at 500 eV (PAW, Γ point, dipole correction) then relaxed it for up to 12 steps, towards 0.12 eV/Å. Atoms tagged 0 stayed where the potentials put them, and those tagged 2 moved as one body. The undoped stacks' and crystalline oxides' values were calculated beforehand in our DFT code, with the same PAW files. A threshold shift is the vacuum step of a blank, which is the same stack with a layer of HfO₂, less this stack's. The learned potential is poor for open 4f shells, so it melted Y in place of Ho, and only the DFT relaxation tells the two apart. There Ho is trivalent, with its 4f electrons held in the core, so their levels are left out of the gap. The blank's layer has as many cations as this one. What HSE06 adds to the blank is taken from a blank with eight. No cell was tested for whether bonds still join the silica to the hafnia.", "check_against_measurements": "At this dose the method failed its check. With La, Al and Y, mean shifts from the blank were 0.37 V off, where predicting no shift gives 0.29, though the three came out in the measured order. From the stack with no layer, which wasn't the check's zero, they were 0.20 V off. The measured values were interpolated or scaled from other doses, and the other elements and quantities are unchecked at this one. Measured with Al alone, in other stacks: +40 mV for each 10¹⁴/cm² (Suarez-Segovia et al., IEEE Electron Device Letters), and +0.12 V for 0.56 nm of its oxide (Zheng et al., IEEE Transactions on Electron Devices, 2022). No measured shift was compared for Ho.", "limits": "There is no silicon channel, gate metal or fixed charge, and the layer was put at the interface by hand. The potentials have no explicit long-range electrostatics. PET-MAD's energies favour large dipoles more than r²SCAN's do, so it probably exaggerates differences between layers. The slab's free faces can set its gap. The melt's height is fixed by an assumed volume for each oxide, which the added thickness mostly repeats.", "note": "This is one small glass. Its step scatters from glass to glass by 0.6 to 1.2 V, depending on the layer, so only the mean of many is a prediction. A state's shares are as our DFT code divides it among the atoms, and another division would give other shares.", "caution": "Some of these results are doubtful; see the notes after them.", "zero_of_the_shifts": "The blank only adds HfO₂ to HfO₂, which should shift nothing, yet its vacuum step lies 0.41 ± 0.05 V from that of the stack with no layer, for an unknown cause. So the zero of these shifts is unsure by about that much, and those from the blank were mostly more negative than the measured ones. This layer's mean shift is negative from the blank and positive from the stack with no layer, so the calculation doesn't show which way it moves a threshold.", "threshold_shift_of_all_cells_V": {"mean": -0.282, "standard_error": 0.087, "cells": 128, "mean_from_the_stack_with_no_layer": 0.128}, "r2SCAN": {"vacuum_step_hafnia_less_silica_eV": -0.716, "slab_gap_eV": 3.688, "highest_filled_state_shares": {"O": 0.94, "Si": 0.0, "Hf": 0.01, "Al": 0.02, "Ho": 0.03}, "lowest_empty_state_shares": {"O": 0.46, "Si": 0.03, "Hf": 0.48, "Al": 0.01, "Ho": 0.01}, "threshold_shift_V": -1.231, "largest_force_left_eV_per_angstrom": 0.085, "dopants": {"Al": {"effective_coordination_number": 3.99, "oxygen_bond_angstrom": 1.781, "share_of_its_oxygens_on_Si": 0.3, "share_of_its_oxygens_on_Hf": 0.39}, "Ho": {"effective_coordination_number": 5.33, "oxygen_bond_angstrom": 2.257, "share_of_its_oxygens_on_Si": 0.2, "share_of_its_oxygens_on_Hf": 0.52}}, "Si_O_Si_bridges": 44, "oxygens_on_one_Si": 8, "O_O_bonds": 0}, "structure_from_the_learned_potentials": {"cell_angstrom": [10.5, 10.5, 30.0], "elements": "O O O O O Si O Si O O O O Si O Si O Si O Si O O O O Si O Si Si Si O Si O O O Si O Si Si O Si Si O O Si O O Si O Si O O O O O O O Si Si O O O O Si O O O O O O Si O O Si O O O O Hf O Hf Hf Hf Hf O O O O O O O Hf O O O O O O Hf O Hf Hf O O O O O O Hf O O O O Hf O Hf O O O Hf O Hf O O O O Hf O O O O O Hf Hf Hf O O Hf Hf O O Hf O Hf Hf Hf O O O Al O O Ho O Al O O O Al O Al Ho O Al Al Ho O Ho Ho O O O O O O Ho", "tags": "111010001010100110011111111010010001111111010010001100111010000001000010112111222221212221211121221211112122112121212222221122122212111112112112111111111111111111111111111111", "positions_angstrom": [[4.002, 1.967, 10.165], [2.55, 7.819, 9.98], [5.702, 5.793, 11.481], [7.817, 4.798, 8.001], [0.129, 4.134, 12.13], [1.522, 1.25, 6.25], [5.402, 3.393, 7.744], [4.64, 0.647, 6.381], [6.44, 10.006, 13.024], [2.52, 8.545, 5.43], [4.015, 4.705, 9.798], [1.077, 5.396, 6.731], [4.388, 0.545, 9.445], [9.558, 6.74, 7.962], [8.636, 4.002, 6.845], [9.567, 0.914, 9.346], [4.026, 8.767, 16.699], [3.071, 0.876, 6.136], [10.462, 2.067, 8.604], [4.183, 8.77, 12.261], [7.206, 0.6, 15.855], [7.572, 6.66, 9.822], [4.277, 0.958, 12.585], [9.718, 5.325, 11.515], [10.235, 1.496, 11.82], [0.081, 8.333, 12.228], [5.06, 10.086, 12.118], [1.106, 8.886, 6.148], [8.196, 5.384, 12.115], [4.436, 5.568, 5.749], [0.708, 10.421, 5.687], [0.696, 2.872, 9.822], [4.964, 9.688, 5.748], [10.241, 6.297, 6.543], [1.336, 2.779, 5.645], [7.776, 9.269, 12.47], [4.288, 5.064, 11.354], [8.238, 10.289, 11.306], [3.735, 2.227, 11.753], [9.69, 0.298, 10.844], [3.184, 6.022, 12.08], [9.595, 5.021, 9.938], [2.011, 4.146, 6.277], [0.127, 9.472, 11.054], [1.316, 8.785, 7.774], [4.153, 4.334, 8.229], [2.156, 2.488, 12.046], [5.995, 3.208, 6.22], [0.04, 7.7, 5.765], [4.352, 5.691, 7.37], [10.24, 6.838, 11.688], [1.554, 8.134, 12.84], [7.597, 3.036, 6.114], [9.241, 5.176, 5.875], [2.992, 10.251, 9.284], [0.69, 2.759, 11.427], [7.151, 6.41, 11.367], [9.753, 3.099, 7.586], [7.193, 7.834, 12.066], [5.626, 4.54, 5.355], [3.855, 8.33, 7.669], [4.02, 8.399, 6.039], [4.667, 7.1, 5.303], [5.421, 1.825, 5.616], [1.115, 1.322, 7.795], [5.384, 10.316, 10.511], [2.792, 3.655, 7.63], [5.012, 0.698, 7.966], [2.661, 8.774, 8.691], [3.067, 4.83, 5.235], [4.484, 3.636, 12.178], [8.626, 5.834, 8.931], [7.815, 2.568, 19.207], [3.957, 3.026, 19.096], [2.222, 2.048, 24.764], [5.791, 5.581, 21.026], [3.994, 9.562, 20.672], [7.063, 0.006, 18.941], [7.472, 8.446, 24.337], [2.22, 5.86, 23.241], [0.471, 8.447, 24.339], [0.472, 3.196, 24.339], [7.472, 6.973, 22.949], [9.23, 0.338, 20.927], [0.471, 9.698, 22.754], [2.525, 8.655, 17.319], [0.472, 1.724, 22.949], [5.722, 7.301, 24.763], [0.472, 4.448, 22.756], [5.837, 6.624, 19.046], [9.219, 9.74, 24.71], [5.561, 8.268, 20.483], [2.15, 5.596, 21.044], [9.24, 8.329, 20.715], [9.22, 2.048, 24.762], [9.202, 3.103, 21.257], [3.972, 8.446, 24.34], [7.47, 1.723, 22.948], [5.751, 1.632, 19.312], [5.721, 5.86, 23.241], [7.516, 5.276, 19.049], [2.267, 3.073, 20.869], [0.771, 0.01, 18.85], [2.322, 2.207, 17.365], [2.221, 7.299, 24.765], [0.379, 5.327, 19.158], [5.72, 0.61, 23.238], [9.221, 7.299, 24.764], [5.768, 0.297, 21.14], [2.394, 8.306, 20.361], [3.969, 4.446, 22.758], [0.53, 9.375, 20.529], [7.471, 9.697, 22.753], [2.035, 6.59, 19.134], [3.969, 9.696, 22.756], [3.999, 0.42, 19.196], [2.219, 9.741, 24.713], [2.22, 0.611, 23.239], [0.472, 6.974, 22.95], [9.221, 0.611, 23.238], [5.721, 2.05, 24.764], [5.72, 4.492, 24.715], [9.253, 5.983, 17.207], [9.166, 5.629, 21.078], [7.471, 3.195, 24.339], [3.971, 1.724, 22.95], [0.381, 7.896, 18.858], [3.971, 6.972, 22.953], [7.469, 4.447, 22.756], [2.218, 4.49, 24.716], [7.484, 4.131, 20.724], [9.222, 5.86, 23.24], [7.383, 9.349, 20.534], [9.365, 8.769, 16.559], [7.547, 7.867, 18.911], [2.246, 1.68, 19.313], [3.989, 4.307, 20.664], [9.221, 4.489, 24.712], [2.149, 0.297, 21.09], [0.67, 9.46, 17.136], [5.722, 9.741, 24.712], [0.482, 4.077, 20.735], [9.205, 6.709, 19.308], [3.971, 3.195, 24.34], [9.247, 8.774, 13.21], [4.826, 5.358, 14.615], [10.131, 3.611, 16.551], [5.499, 6.558, 15.761], [5.122, 8.165, 17.772], [5.756, 2.346, 17.414], [1.109, 2.321, 15.641], [2.406, 4.002, 15.184], [9.242, 1.842, 20.015], [4.928, 2.544, 15.018], [4.024, 7.598, 15.522], [0.282, 2.452, 19.423], [5.783, 3.924, 14.472], [5.755, 3.045, 20.803], [2.895, 7.784, 11.678], [3.839, 3.836, 16.96], [3.937, 5.807, 19.233], [5.615, 1.229, 15.98], [0.372, 5.23, 16.72], [8.991, 7.09, 15.272], [4.654, 10.201, 16.265], [7.923, 3.932, 17.11], [7.183, 9.347, 16.972], [0.863, 0.194, 15.716], [7.349, 4.269, 15.072], [6.911, 7.551, 15.553], [5.637, 5.519, 17.213], [2.061, 5.641, 17.279], [0.462, 6.152, 15.141], [2.566, 6.025, 14.513]]}, "structure_after_r2SCAN": {"cell_angstrom": [10.5, 10.5, 30.0], "elements": "O O O O O Si O Si O O O O Si O Si O Si O Si O O O O Si O Si Si Si O Si O O O Si O Si Si O Si Si O O Si O O Si O Si O O O O O O O Si Si O O O O Si O O O O O O Si O O Si O O O O Hf O Hf Hf Hf Hf O O O O O O O Hf O O O O O O Hf O Hf Hf O O O O O O Hf O O O O Hf O Hf O O O Hf O Hf O O O O Hf O O O O O Hf Hf Hf O O Hf Hf O O Hf O Hf Hf Hf O O O Al O O Ho O Al O O O Al O Al Ho O Al Al Ho O Ho Ho O O O O O O Ho", "tags": "111010001010100110011111111010010001111111010010001100111010000001000010112111222221212221211121221211112122112121212222221122122212111112112112111111111111111111111111111111", "positions_angstrom": [[4.012, 1.987, 10.159], [2.523, 7.837, 9.975], [5.611, 5.854, 11.486], [7.817, 4.798, 8.001], [0.044, 4.113, 12.131], [1.522, 1.25, 6.25], [5.402, 3.393, 7.744], [4.64, 0.647, 6.381], [6.401, 10.015, 12.937], [2.52, 8.545, 5.43], [4.007, 4.682, 9.787], [1.077, 5.396, 6.731], [4.366, 0.556, 9.434], [9.558, 6.74, 7.962], [8.636, 4.002, 6.845], [9.56, 0.911, 9.304], [3.418, 8.923, 16.349], [3.071, 0.876, 6.136], [10.462, 2.067, 8.604], [4.118, 8.769, 12.235], [6.622, 0.765, 15.531], [7.53, 6.644, 9.792], [4.24, 0.947, 12.535], [9.648, 5.318, 11.522], [10.207, 1.482, 11.786], [-0.005, 8.336, 12.199], [5.005, 10.068, 12.076], [1.106, 8.886, 6.148], [8.114, 5.374, 12.08], [4.436, 5.568, 5.749], [0.708, 10.421, 5.687], [0.674, 2.886, 9.815], [4.964, 9.688, 5.748], [10.241, 6.297, 6.543], [1.336, 2.779, 5.645], [7.721, 9.305, 12.353], [4.2, 5.122, 11.322], [8.188, 10.301, 11.182], [3.699, 2.23, 11.743], [9.667, 0.292, 10.796], [3.034, 6.018, 11.952], [9.568, 5.012, 9.942], [2.011, 4.146, 6.277], [0.087, 9.458, 11.01], [1.316, 8.785, 7.774], [4.153, 4.334, 8.229], [2.132, 2.514, 11.986], [5.995, 3.208, 6.22], [0.04, 7.7, 5.765], [4.352, 5.691, 7.37], [10.154, 6.842, 11.658], [1.454, 8.108, 12.83], [7.597, 3.036, 6.114], [9.241, 5.176, 5.875], [2.969, 10.271, 9.256], [0.649, 2.762, 11.417], [7.087, 6.408, 11.331], [9.753, 3.099, 7.586], [7.165, 7.835, 12.023], [5.626, 4.54, 5.355], [3.855, 8.33, 7.669], [4.02, 8.399, 6.039], [4.667, 7.1, 5.303], [5.421, 1.825, 5.616], [1.115, 1.322, 7.795], [5.346, 10.286, 10.475], [2.792, 3.655, 7.63], [5.012, 0.698, 7.966], [2.661, 8.774, 8.691], [3.067, 4.83, 5.235], [4.459, 3.682, 12.183], [8.626, 5.834, 8.931], [7.158, 2.791, 18.822], [3.317, 3.248, 18.688], [1.578, 2.297, 24.349], [5.154, 5.808, 20.638], [3.363, 9.782, 20.268], [6.409, 0.216, 18.536], [6.828, 8.694, 23.922], [1.576, 6.108, 22.827], [-0.173, 8.695, 23.925], [-0.172, 3.444, 23.924], [6.828, 7.221, 22.534], [8.58, 0.579, 20.516], [-0.173, 9.946, 22.34], [1.892, 8.849, 16.927], [-0.172, 1.973, 22.534], [5.078, 7.549, 24.348], [-0.172, 4.696, 22.342], [5.219, 6.836, 18.715], [8.575, 9.988, 24.296], [4.936, 8.507, 20.14], [1.451, 5.853, 20.597], [8.609, 8.569, 20.329], [8.576, 2.297, 24.348], [8.566, 3.33, 20.86], [3.328, 8.694, 23.925], [6.826, 1.972, 22.534], [5.1, 1.841, 18.936], [5.077, 6.108, 22.826], [6.909, 5.51, 18.724], [1.623, 3.332, 20.471], [0.116, 0.232, 18.442], [1.649, 2.395, 16.991], [1.577, 7.548, 24.35], [-0.242, 5.525, 18.615], [5.076, 0.859, 22.824], [8.577, 7.547, 24.35], [5.125, 0.548, 20.727], [1.77, 8.548, 19.934], [3.325, 4.694, 22.343], [-0.104, 9.608, 20.13], [6.827, 9.945, 22.338], [1.43, 6.841, 18.703], [3.325, 9.944, 22.341], [3.354, 0.634, 18.79], [1.575, 9.989, 24.298], [1.576, 0.859, 22.825], [-0.172, 7.222, 22.535], [8.577, 0.859, 22.823], [5.077, 2.298, 24.349], [5.076, 4.74, 24.3], [8.524, 6.219, 16.87], [8.61, 5.854, 20.665], [6.827, 3.444, 23.925], [3.327, 1.972, 22.535], [-0.252, 8.114, 18.473], [3.327, 7.22, 22.538], [6.825, 4.695, 22.341], [1.574, 4.739, 24.301], [6.84, 4.33, 20.341], [8.577, 6.108, 22.826], [6.748, 9.591, 20.145], [8.708, 8.955, 16.205], [6.908, 8.101, 18.555], [1.606, 1.909, 18.942], [3.34, 4.537, 20.245], [8.577, 4.737, 24.298], [1.507, 0.533, 20.68], [0.021, 9.665, 16.744], [5.078, 9.99, 24.298], [-0.17, 4.335, 20.309], [8.561, 6.956, 18.929], [3.327, 3.443, 23.926], [9.16, 8.833, 13.121], [4.111, 5.369, 14.497], [9.393, 3.828, 16.312], [4.897, 6.643, 15.459], [4.482, 8.376, 17.469], [5.119, 2.514, 17.026], [0.326, 2.549, 15.367], [1.73, 4.049, 14.82], [8.603, 2.079, 19.608], [4.26, 2.621, 14.677], [3.443, 7.712, 15.232], [-0.353, 2.686, 19.041], [5.104, 3.997, 14.068], [5.096, 3.282, 20.408], [2.824, 7.78, 11.682], [3.244, 3.86, 16.485], [3.305, 6.075, 18.87], [5.027, 1.361, 15.626], [-0.334, 5.422, 16.557], [8.358, 7.247, 14.967], [4.078, 10.329, 15.875], [7.186, 4.188, 16.773], [6.536, 9.496, 16.612], [0.2, 0.412, 15.347], [6.642, 4.398, 14.713], [6.275, 7.672, 15.233], [5.089, 5.67, 16.938], [1.467, 5.872, 16.825], [-0.234, 6.257, 14.879], [1.893, 6.145, 14.483]]}, "notes_on_the_results": {"known_limit": "Where our DFT code holds a lanthanide's 4f shell in the core, it uses pslibrary's PAW files with an added f projector. That projector was set by agreement with VASP, so a repeat in VASP isn't wholly independent. "}, "run_times": ["melt and quench of 2 cells with the learned potential PET-MAD, 64 runs (174 atoms): 2,247 to 5,195 s each on 4 vCPUs (AMD EPYC, Intel Xeon).", "r²SCAN relaxation in our DFT code, 128 runs (174 atoms): 154 to 872 s each on 16 vCPUs (AMD EPYC, Intel Xeon).", "HSE06 single point in our DFT code, 4 runs (174 atoms): 819 to 1,365 s each on 16 vCPUs (AMD EPYC, Intel Xeon)."]}